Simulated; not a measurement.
{"formula": "AgSn3Cl7", "space_group": "P2_1", "property": "relaxed structure and formation energy", "method": {"name": "r²SCAN+rVV10", "program": "dft", "known_error": "On layered crystals in our tests, it missed measured formation enthalpies by 0.08 eV per atom and volumes by 1.9% on average. Its competing phases and elements may have used any of our builds. Put on one zero, their energies agreed within 0.13 meV per atom in nine of ten, but about one magnetic run in fifty ended in another state."}, "notes": ["The values with spin–orbit coupling rest on a further run, with no atom moved. All the others leave it out.", "The hull is built from a list of measured and predicted phases of these elements, in the same method. Most of those were relaxed by a learned potential and then loosely by DFT, which in a few left the potential's cell as it was.", "In our tests the cohesive energies of 22 transition metals missed by 0.4 eV per atom on average, and a compound carries its elements' errors in proportion.", "A label such as Sn1 counts that element's sites, in the structure's order.", "The formation energy is relative to fcc Ag, grey Sn and Cl₂ molecules.", "r²SCAN+rVV10 puts Cu's and Ag's filled d levels too high, so such a compound's gap is typically 1 to 2 eV too narrow, and can close.", "With spin–orbit coupling a gap in r²SCAN+rVV10 is usually too narrow, so it needn't be nearer the real one than the gap without."], "caution": "Some of these results are doubtful; see the notes after them.", "values": {"formation_energy_eV_per_atom": -1.075, "energy_above_hull_meV_per_atom": 45, "cohesive_energy_eV_per_atom": 3.14, "band_gap_eV": 2.95, "gap_is_direct": true, "least_direct_gap_eV": 2.95, "density_g_per_cm3": 3.82, "volume_Å3_per_atom": 28.17, "magnetic_order": "none", "formation_energy_with_spin_orbit_eV_per_atom": -1.066, "band_gap_with_spin_orbit_eV": 2.81, "least_direct_gap_with_spin_orbit_eV": 2.82, "dimensions_of_bonding": 2, "is_polar": true, "nearest_neighbours_Å": {"Ag–Cl": 2.5, "Sn–Cl": 2.52}, "neighbours": {"Ag": "6 Cl (5 at 2.50 to 2.81 and 1 at 3.26 Å) [1 more Cl at 3.88 Å]", "Sn1": "4 Cl at 2.52 to 2.98 Å [SnCl₄, all to one side, with angles of 74 to 149°; 1 more Cl at 3.55 Å]", "Sn2": "5 Cl (3 at 2.57 to 2.66 and 2 at 3.08 to 3.23 Å) [1 more Cl at 3.65 Å]", "Sn3": "4 Cl (3 at 2.54 to 2.70 and 1 at 3.06 Å) [SnCl₄, all to one side, with angles of 71 to 154°; 2 more Cl at 3.42 to 3.51 Å]", "Cl1": "2 Sn at 2.54 and 3.23 Å and 1 Ag at 2.77 Å", "Cl2": "2 Sn at 2.62 and 2.98 Å and 2 Ag at 2.71 and 2.81 Å", "Cl3": "2 Sn at 2.57 and 2.73 Å (92° apart) and 1 Ag at 3.26 Å", "Cl4": "3 Sn (1 at 2.52, 1 at 3.06 and 1 at 3.08 Å)", "Cl5 and Cl6": "1 Ag at 2.50 to 2.58 Å and 1 Sn at 2.54 to 2.60 Å (Ag–Cl–Sn 97 to 108°)", "Cl7": "2 Sn at 2.66 and 2.70 Å (127° apart)"}, "shortest_distances_of_other_pairs_Å": {"Ag–Sn": 3.69, "Sn–Sn": 3.8}, "lowest_mixture_of_other_formulas": [{"formula": "SnCl2", "space_group": "Pnma", "share_of_atoms": 0.818, "formation_energy_eV_per_atom": -1.218, "structure_is_from": "the Materials Project"}, {"formula": "AgCl", "space_group": "Fm-3m", "share_of_atoms": 0.182, "formation_energy_eV_per_atom": -0.673, "structure_is_from": "the Materials Project"}], "energy_above_that_mixture_meV_per_atom": 45}, "structure": {"cell": {"a": 6.912, "b": 10.762, "c": 8.606, "beta": 104.56}, "sites": [["Ag", "2a", -0.0271, 0, -0.0419], ["Sn", "2a", -0.0838, 0.3196, 0.6657], ["Sn", "2a", 0.3571, 0.4066, 0.4979], ["Sn", "2a", 0.4501, 0.1947, 1.0325], ["Cl", "2a", 0.1211, 0.516, 0.748], ["Cl", "2a", 0.0765, 0.2522, 1.0102], ["Cl", "2a", -0.017, 0.3704, 0.3731], ["Cl", "2a", 0.2225, 0.1887, 0.6776], ["Cl", "2a", 0.3389, 0.5507, 0.2523], ["Cl", "2a", 0.3538, 0.9691, 0.0564], ["Cl", "2a", 0.5252, 0.7147, 0.6506]], "relaxed_in": "r²SCAN+rVV10", "before_relaxation": {"source": "a calculated one from the Alexandria database", "space_group": "P2_1", "cell": {"a": 8.202, "b": 10.125, "c": 8.918, "beta": 105.57}, "sites": [["Ag", "2a", 0.0099, 0, 0.0557], ["Sn", "2a", 0.0029, 0.2741, 0.5716], ["Sn", "2a", 0.3852, 0.465, 0.4021], ["Sn", "2a", 0.4113, 0.2001, 0.988], ["Cl", "2a", 0.0691, 0.5137, 0.6705], ["Cl", "2a", 0.072, 0.2361, 0.9223], ["Cl", "2a", 0.0776, 0.3642, 0.3121], ["Cl", "2a", 0.3167, 0.1974, 0.6509], ["Cl", "2a", 0.3191, 0.5436, 0.1147], ["Cl", "2a", 0.3343, 0.9693, 0.0685], ["Cl", "2a", 0.4595, 0.7652, 0.6637]]}}, "notes_on_the_results": {"notes": ["DFT reaches this structure both by itself and after a learned potential has taken the relaxation's first steps. No distortion of lower symmetry was looked for, except any that an order of spins or orbitals brings, so the crystal may be unstable against one.", "The crystal's relaxation moved far from the starting structure.", "Through its 6 Cl, Ag shares edges with 3 Sn, and corners with 2 Ag (Ag–Cl–Ag 159°) and 4 Sn. Through its 4 Cl, Sn1 shares a face with 1 Sn, edges with 1 Ag and 1 Sn, and corners with 2 Ag. Through its 5 Cl, Sn2 shares a face with 1 Sn, an edge with 1 Ag, and corners with 1 Ag and 2 Sn (Sn–Cl–Sn 110 to 127°). Through its 4 Cl, Sn3 shares edges with 1 Ag and 1 Sn, and corners with 1 Ag and 2 Sn (Sn–Cl–Sn 110 to 127°).", "The strongest bonds, judged by their lengths, form layers, and the shortest contact between those is Cl–Cl at 3.29 Å.", "No moments survive from a start with parallel spins.", "The band gap is direct, at the zone-boundary point k = (0.5, 0, −0.5). Here k is in the reciprocal axes of the conventional cell."]}, "run_times": {"relaxation_and_ground_state": ["The learned potential PET-MAD, first guess at the structure, which DFT may not use (22 atoms): 12 s on 4 vCPUs (AMD EPYC).", "r²SCAN+rVV10 single point, 3 runs (22 atoms): from 13 s (12 k-points) to 65 s (16 k-points, spin-polarised) on 4 vCPUs, summing to 1.7 min.", "r²SCAN+rVV10 relaxation, 4 runs (22 atoms): from 28 s (20 k-points, 2 steps) to 5.1 min (16 k-points, 18 steps) on 4 vCPUs, summing to 7.2 min.", "r²SCAN+rVV10 relaxation (22 atoms, 72 k-points, 2 steps): 23 s on 16 vCPUs (AMD EPYC).", "r²SCAN+rVV10 single point with band energies, 3 runs (22 atoms, 20 k-points): from 41 s (bands at 17 k-points) to 78 s (bands at 30 k-points) on 4 vCPUs (Intel Xeon), summing to 3.0 min.", "r²SCAN+rVV10+SOC single point with band energies, 2 runs (22 atoms, 12 k-points): 4 s (bands at 13 k-points) and 6 s (with a search for the band edges over many further k-points) on one H100 GPU.", "Together these used 54 vCPU-minutes and 10 s of an H100."]}}